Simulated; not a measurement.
{"material": "amorphous GeO₂", "defect": "Al in place of Ge", "method": "These results are calculated by density functional theory, in the hybrid HSE06 unless a key names another functional. The film is modelled by 6 periodic cells, with no surface, which were chosen from 11 for a low energy and a wide gap. First the learned potential PET-MAD-S 1.6 quenched them from the melt at about 60 K/ps, with springs to keep hot anions from pairing. r²SCAN then aged each by keeping whichever of over 100 local disturbances lowered it, and r²SCAN+rVV10 relaxed it to zero stress. Plain r²SCAN then relaxed its atoms once more. Each site is a random Ge atom of a cell. The film only relaxes about the defect, and isn't melted or annealed with it, so an impurity that was there during growth may be bonded otherwise. Our plane-wave PAW DFT code relaxed each charge at fixed volume and spin, first in r²SCAN (500 eV) from distorted starts and from the neighbouring charges' structures, and then in HSE06 (450 eV) from the best of those, at the k-point (¼, ¼, ¼), with Γ too for the band edges. Spin–orbit coupling and zero-point motion are left out. Charged cells have Kumagai and Oba's correction, and vertical levels that of Gake et al., both in our own code, with the film's dielectric constants from perturbation theory in r²SCAN, at Γ in one to three of its cells.", "known_error": "In our tests, mostly on vacancies, H and main-group guests in oxides and nitrides, a site's thermodynamic level in HSE06 moved by 0.05 eV in VASP at the same structures (root mean square), by 0.2 in a cell four times as large, and by 0.2 with 60% more starts, which moved a mean of six sites by 0.1. Most hardly moved, and a few by 1 eV or more. Those starts moved HSE06's vertical levels by 0.4 eV, and formation energies in both HSE06 and r²SCAN by 0.2, apart from two sites in Si₃N₄. Where we compared them, HSE06's gaps of such cells lay from about 1.5 eV under measured ones (SiO₂ and AlN) to about 1 over (Nb₂O₅), so whether a level near an edge is in a real film's gap isn't settled.", "check_against_measurements": "In HSE06, eleven vertical levels in amorphous oxides were 0.9 eV from measured absorption, photoemission and detrapping energies (root mean square), which misses our bar of 0.6, though an absorption also has the attraction that these leave out. The error in a change was 1.2 eV, against 2.1 for predicting none. HSE06's thermodynamic levels in two silicate glasses failed against redox potentials in melts: under 80% of pairs were in order, and changes were worse than predicting none. A melt compensates each charge and these cells don't, and the errors follow the defect's charge, by about 1 eV for each unit.", "definitions": "A level is the Fermi level at which two relaxed charges are equal in energy, whatever barrier lies between them. A vertical level keeps the atoms of its first charge, and has no attraction between electron and hole. Each method's edges are its own highest filled and lowest empty levels of the same cell with nothing added. They can be tail states, and they and the film's own traps can lie on the miscoordinated atoms that a fast quench leaves. U is the level at which a charge gains an electron less that at which it loses one. It is given only at sites where every carrier is on or beside the defect, and the spin on the Al changes in both steps with no bond between anions made or broken, so its mean needn't be the difference of the mean levels. A carrier counts as spread if under about half of it lies in a sphere of 15 atoms' volume. So small a cell can't hold a shallow, hydrogen-like state. A state with no unpaired electron is spin-restricted. Each method has its own state of each charge, which is the lowest that it found, except that one with a spread carrier has to be 0.7 eV lower to count, and one with a carrier trapped elsewhere 0.5 eV. Charges that weren't tried can be lower, as the film itself can trap further carriers. A bond is any contact within 0.45 Å of the covalent radii's sum that no third atom bridges at over 80°. Formation energies have the Fermi level at the method's own valence edge, and exchange atoms with fcc Al and Ge. They leave out what the glass itself gained, where undoing the defect shows a gain. If the Al held all the change, its formal valence would be the charge plus 4. An atom's spin or share is that in its Voronoi cell.", "charges_tried": ["0", "−1"], "site": "6 of 6", "place_angstrom": [5.92, 10.61, 8.27], "bonds_of_the_Ge_that_was_there_in_r2scan": "O at 1.73, O at 1.75, O at 1.76, O at 1.78 Å", "the_host_cells_atoms_by_number_of_bonds_in_r2scan": {"Ge": {"4": 36}, "O": {"2": 72}}, "structure_before_relaxing_made_from_the_r2scan_host": {"lattice_angstrom": [[12.216, -0.336, -0.375], [-0.352, 12.298, 0.174], [-0.378, 0.186, 11.481]], "positions_angstrom": {"Ge1": [4.86, 0.44, 0.19], "Ge2": [6.83, 8.52, 10.1], "Ge3": [-0.54, 3.35, 10.43], "Ge4": [0.73, 9.36, 10.86], "Ge5": [4.32, 2.21, 8.97], "Ge6": [9.07, 8.0, 1.31], "Ge7": [1.39, 0.42, 5.83], "Ge8": [1.84, 3.31, 5.37], "Ge9": [2.24, 6.26, 4.77], "Ge10": [1.4, 2.48, 8.1], "Ge11": [11.34, 9.26, 7.46], "Ge12": [0.03, 0.58, 3.05], "Ge13": [2.13, 7.08, 8.0], "Ge14": [7.05, 9.04, 5.98], "Ge15": [1.27, 8.75, 3.51], "Ge16": [6.58, 1.39, 7.22], "Ge17": [6.08, 2.75, 1.65], "Ge18": [10.29, 5.98, 3.48], "Ge19": [3.29, 4.46, 1.14], "Ge20": [4.14, 5.23, 9.86], "Ge21": [1.81, 9.72, 6.42], "Ge22": [4.03, 10.02, 10.54], "Ge23": [-0.35, 6.58, 10.3], "Ge24": [3.63, 7.49, 2.4], "Ge25": [1.88, 1.79, 1.03], "Ge26": [6.91, 4.95, 11.27], "Ge27": [7.38, 5.02, 2.96], "Ge28": [11.21, 3.07, 3.67], "Ge29": [9.01, 1.97, 5.55], "Ge30": [6.43, 7.96, 3.19], "Ge31": [9.42, 6.96, 6.29], "Ge32": [11.46, 10.01, 1.29], "Ge33": [9.22, 1.82, 8.48], "Ge34": [9.28, 11.52, 6.87], "Ge35": [8.71, 6.24, 9.04], "O36": [11.63, 1.87, 2.5], "O37": [2.03, 3.4, 1.7], "O38": [2.29, 3.55, 7.04], "O39": [2.88, 4.55, 10.86], "O40": [0.54, 10.41, 0.48], "O41": [0.18, 3.42, 8.85], "O42": [-0.02, 9.72, 9.33], "O43": [9.75, 2.62, 7.01], "O44": [10.88, 11.55, 1.84], "O45": [1.59, 0.6, 2.27], "O46": [3.52, 6.52, 8.88], "O47": [2.37, 8.69, 2.14], "O48": [0.56, 1.89, -0.12], "O49": [5.15, 1.23, 10.16], "O50": [9.58, 0.33, 5.34], "O51": [1.99, 6.26, 6.47], "O52": [7.41, 7.42, 8.84], "O53": [8.11, 7.6, -0.08], "O54": [2.33, 1.67, 4.97], "O55": [-0.35, 4.98, 11.04], "O56": [7.47, 2.04, 8.59], "O57": [10.27, 6.95, 2.03], "O58": [6.99, 3.31, 3.04], "O59": [6.51, 3.29, 11.62], "O60": [4.78, 3.91, 1.82], "O61": [9.41, 0.08, 8.22], "O62": [2.63, 1.84, 9.15], "O63": [5.15, 8.23, 2.01], "O64": [6.4, 11.95, 7.29], "O65": [4.89, 1.72, 7.39], "O66": [8.73, 5.37, 3.98], "O67": [9.08, 5.65, 7.42], "O68": [2.01, 11.43, 6.69], "O69": [8.31, 10.18, 6.35], "O70": [6.22, 6.23, 3.46], "O71": [10.04, 9.28, 0.63], "O72": [10.02, 8.15, 7.45], "O73": [4.78, 3.89, 8.95], "O74": [5.81, 9.23, 7.19], "O75": [5.75, 1.04, 1.59], "O76": [2.24, 9.49, 4.76], "O77": [9.56, 2.81, 4.15], "O78": [-0.15, 12.2, 4.83], "O79": [3.34, 1.26, 0.28], "O80": [10.88, 10.87, 7.05], "O81": [10.2, 6.75, 9.81], "O82": [3.65, 7.04, 4.11], "O83": [11.3, 4.65, 2.97], "O84": [0.3, 7.75, 11.42], "O85": [0.6, 6.76, 8.8], "O86": [2.43, 4.57, 4.33], "O87": [7.99, 8.47, 2.6], "O88": [8.1, 4.91, 10.01], "O89": [4.17, 11.19, 11.86], "O90": [10.01, 2.49, 9.87], "O91": [5.13, 8.65, 10.6], "O92": [2.62, 8.74, 7.64], "O93": [0.89, 7.09, 3.99], "O94": [7.26, 2.0, 5.72], "O95": [0.08, 3.34, 5.4], "O96": [2.45, 9.33, 10.61], "O97": [4.36, 10.87, 9.03], "O98": [10.63, 6.73, 5.05], "O99": [-0.19, 9.58, 3.14], "O100": [7.88, 5.41, 1.32], "O101": [7.87, 7.52, 5.71], "O102": [6.14, 9.1, 4.48], "O103": [7.12, 10.16, 9.5], "O104": [0.17, 9.12, 6.52], "O105": [5.48, 5.87, 10.8], "O106": [0.64, 1.18, 7.22], "O107": [3.06, 6.14, 1.46], "Al108": [5.92, 10.61, 8.27]}}, "gap_in_hse06_ev": 5.16, "gap_in_r2scan_ev": 3.88, "levels": [{"charges": "0/−1", "above_valence_edge_in_hse06_ev": 1.61, "below_conduction_edge_in_hse06_ev": 3.55, "above_valence_edge_in_r2scan_ev": 0.86, "notes_on_hse06": ["Here the spin changes on the atoms beside the Al, and hardly on the Al itself."]}], "vertical_levels": [{"from_charge": "0", "to_charge": "−1", "above_valence_edge_in_hse06_ev": 3.41, "below_conduction_edge_in_hse06_ev": 1.75}, {"from_charge": "−1", "to_charge": "0", "above_valence_edge_in_hse06_ev": 0.44, "below_conduction_edge_in_hse06_ev": 4.72}], "states_in_hse06": [{"charge": "0", "unpaired_electrons": 1, "carriers": "on or beside the defect", "lowest_of_the_charges_tried_at_fermi_levels": "below 1.61 eV", "formation_energy_in_r2scan_ev": -1.16, "bonds_of_the_added_Al": "O at 1.70, O at 1.71, O at 1.78, O at 1.81 Å", "atoms_with_most_spin": [{"atom": "O103", "spin": 0.54, "from_the_added_atom_angstrom": 1.8, "bonds": "Ge at 1.80, Al at 1.81 Å"}, {"atom": "O74", "spin": 0.47, "from_the_added_atom_angstrom": 1.8, "bonds": "Ge at 1.78, Al at 1.78 Å"}], "other_minima": [{"uncorrected_energy_over_this_in_hse06_ev": 0.2, "unpaired_electrons": 1, "carriers": "some trapped elsewhere in the film"}, {"uncorrected_energy_over_this_in_hse06_ev": 0.29, "unpaired_electrons": 1}], "unpaired_electrons_tried_in_either_method": [1], "starts": {"HSE06": 3, "r²SCAN": 8}, "largest_force_ev_per_angstrom": 0.025, "relaxed_positions_of_atoms_that_moved_over_0.15_angstrom": {"O52": [7.38, 7.27, 8.84], "O74": [5.99, 9.17, 7.34], "O103": [7.11, 9.94, 9.18], "Al108": [5.79, 10.71, 8.2]}}, {"charge": "−1", "unpaired_electrons": 0, "lowest_of_the_charges_tried_at_fermi_levels": "above 1.61 eV", "formation_energy_in_r2scan_ev": -0.3, "correction_included_in_hse06_ev": 0.36, "bonds_of_the_added_Al": "O at 1.74, O at 1.75, O at 1.75, O at 1.78 Å", "unpaired_electrons_tried_in_either_method": [0], "starts": {"HSE06": 1, "r²SCAN": 8}, "largest_force_ev_per_angstrom": 0.03, "relaxed_positions_of_atoms_that_moved_over_0.15_angstrom": {"Ge34": [9.13, 11.53, 6.96], "O79": [3.25, 1.06, 0.26], "O80": [10.76, 10.93, 7.21], "O104": [0.11, 9.29, 6.49]}}]}